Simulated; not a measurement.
{"formula": "C12H9Cl2N3O4", "space_group": "P-1", "property": "refractive index and optical absorption", "method": {"name": "r²SCAN+rVV10 by independent particles, moved to HSE06's gap, without excitons, local fields, phonons or spin–orbit coupling", "program": "dft", "known_error": "In our tests on three crystals of molecules or rare-gas atoms the refractive index was 6 to 9% too high, partly because their relaxed cells are denser than the measured ones."}, "notes": ["Local fields, which are strong in a molecule or a molecular ion, would lower the index most along its bonds, and can halve the birefringence, though they hardly changed a carbonate's.", "The onsets rest on HSE06's gap, which is too narrow in such crystals, and leave out excitons, which lower a real edge and so take back much of that error, or reverse it. In our two tests, that gap lay 0.3 and 0.4 eV above the measured edge of absorption.", "Coordinates of k are in the reciprocal axes of the conventional cell.", "The remaining notes are on the crystal's structure and ground state.", "In a crystal of molecules, the gap in r²SCAN+rVV10 was typically 35 to 45% narrower than by G₀W₀ in our tests."], "values": {"refractive_index_at_long_wavelengths": 1.81, "electronic_permittivity": 3.26, "refractive_index_at_589_nm": 1.86, "refractive_index_at_589_nm_by_polarisation": {"at 25° from c": 1.5, "at 24° from b": 2.0, "at 51° from a": 2.03}, "birefringence_at_long_wavelengths": 0.467, "birefringence_at_589_nm": 0.526, "abbe_number": 20, "onset_of_direct_absorption_at_1_per_μm_eV": 4.0, "onset_above_band_gap_eV": 0.0, "onset_of_direct_absorption_at_10_per_μm_eV": 4.34, "direct_absorption_at_589_nm_per_μm": 0, "efficiency_of_an_ideal_solar_cell_0.5_μm_thick_by_direct_absorption_percent": 0.0}, "structure": {"cell": {"a": 6.854, "b": 9.43, "c": 10.658, "alpha": 97.63, "beta": 99.06, "gamma": 110.28}, "sites": [["C", "2i", 0.0072, 0.128, 0.2227], ["C", "2i", 0.0092, 0.2872, 0.273], ["C", "2i", 0.04, 0.3042, 0.5975], ["C", "2i", 0.0552, 0.1728, 0.8994], ["C", "2i", 0.1371, 0.922, 0.1826], ["C", "2i", 0.1733, 0.0714, 0.2455], ["C", "2i", 0.1871, 0.9708, 0.8579], ["C", "2i", 0.2206, 0.1187, 0.9188], ["C", "2i", 0.2508, 0.1627, 0.6047], ["C", "2i", 0.3864, 0.4163, 0.7283], ["C", "2i", 0.3924, 0.1501, 0.3342], ["C", "2i", 0.4198, 0.2837, 0.6917], ["H", "2i", 0.1668, 0.5831, 0.4188], ["H", "2i", 0.1743, 0.5297, 0.7092], ["H", "2i", 0.2588, 0.7716, 0.5131], ["H", "2i", 0.2658, 0.8808, 0.1999], ["H", "2i", 0.2664, 0.0541, 0.5716], ["H", "2i", 0.3149, 0.9285, 0.8725], ["H", "2i", 0.3352, 0.3411, 0.3688], ["H", "2i", 0.4303, 0.7267, 0.2731], ["H", "2i", 0.5031, 0.5179, 0.7948], ["O", "2i", 0.157, 0.6894, 0.7619], ["O", "2i", 0.1775, 0.3911, 0.346], ["O", "2i", 0.4589, 0.296, 0.3864], ["O", "2i", 0.4952, 0.9245, 0.6434], ["N", "2i", 0.0659, 0.1716, 0.5584], ["N", "2i", 0.1438, 0.6831, 0.4454], ["N", "2i", 0.1985, 0.4257, 0.681], ["Cl", "2i", 0.0873, 0.3557, 0.9741], ["Cl", "2i", 0.4661, 0.2308, 0.017]], "relaxed_in": "r²SCAN+rVV10", "starting_structure": "a measured one from the Crystallography Open Database"}, "ground_state": {"method": "r²SCAN+rVV10", "program": "dft", "energy_above_hull_meV_per_atom": 245, "magnetic_order": "none"}, "notes_on_the_results": {"notes": ["Every transition is moved up by 0.81 eV, which makes the least direct gap 4.00 eV, as in HSE06. That is also its band gap.", "The transition across r²SCAN+rVV10's least direct gap, at the zone-boundary point k = (0, 0.5, −0.5), is weak: its Kane energy 2|p|²/m is 0.21 eV, as a mean over polarisations. That is summed over the 2 transitions within about 0.03 eV of the lowest. The first transition at that point whose mean Kane energy is 1 eV or more lies 0.69 eV higher.", "Some polarisation reaches 1 per μm at 4.00 eV, and at 4.45 eV all of them do, a spread of 0.44 eV. The first polarisation lies at 58° from a and the last at 24° from c, 90° apart.", "Up to 11 eV, the mean ε₂, smoothed by 0.1 eV, has peaks of 4.3 at 4.7 eV, 4.4 at 5.6 eV and 2.1 at 8.1 eV."]}, "run_times": {"this_property": ["HSE06 single point with band energies (60 atoms, 12 k-points, bands at 6 k-points): 16 s on 32 vCPUs (AMD EPYC).", "r²SCAN+rVV10 single point with independent-particle optics (60 atoms, 36 k-points, 259 bands, k·p interpolation between the k-points): 92 s on 16 vCPUs (Intel Xeon).", "r²SCAN+rVV10 single point with independent-particle optics (60 atoms, 36 k-points, 1 k-point for the optics, 85 empty bands): 75 s on 16 vCPUs (Intel Xeon).", "Together these used 53 vCPU-minutes."]}}